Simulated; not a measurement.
{"formula": "C8H20ClCrNO3", "space_group": "C2", "property": "band gap", "method": {"name": "HSE06, without phonons or spin–orbit coupling, but for the values that name the coupling", "program": "dft", "known_error": "In our tests on crystals of molecules or rare-gas atoms, HSE06's gap was 2 to 4.6 eV narrower than our G₀W₀'s and 3.8 narrower than one measured band gap, though 0.3 above one edge of absorption."}, "notes": ["Coordinates of k are in the reciprocal axes of the conventional cell."], "structure": {"cell": {"a": 11.32, "b": 7.731, "c": 13.96, "beta": 112.09}, "sites": [["N", "2a", 0, 0.0021, 0], ["N", "2b", 0, 0.4389, 0.5], ["H", "4c", 0.015, 0.7525, 0.3299], ["H", "4c", 0.0206, 0.0985, 0.4228], ["H", "4c", 0.0225, 0.0514, 0.2131], ["H", "4c", 0.0418, 0.8102, 0.9111], ["H", "4c", 0.058, 0.258, 0.3469], ["H", "4c", 0.0645, 0.4623, 0.6616], ["H", "4c", 0.0805, 0.7754, 0.4655], ["H", "4c", 0.076, 0.1841, 0.9277], ["H", "4c", 0.1115, 0.797, 0.0852], ["H", "4c", 0.1321, 0.8793, 0.2561], ["H", "4c", 0.128, 0.6155, 0.6009], ["H", "4c", 0.1197, 0.2146, 0.0616], ["H", "4c", 0.1448, 0.6216, 0.4029], ["H", "4c", 0.1422, 0.2631, 0.5839], ["H", "4c", 0.1743, 0.0643, 0.2031], ["H", "4c", 0.1794, 0.1329, 0.4354], ["H", "4c", 0.1892, 0.4162, 0.5112], ["H", "4c", 0.2234, 0.9248, 0.9638], ["H", "4c", 0.1991, 0.6188, 0.985], ["H", "4c", 0.2258, 0.4687, 0.9011], ["Cr", "4c", 0.2345, 0.972, 0.7487], ["C", "4c", 0.0415, 0.8856, 0.0941], ["C", "4c", 0.0405, 0.5509, 0.5963], ["C", "4c", 0.0576, 0.6822, 0.4024], ["C", "4c", 0.0952, 0.9786, 0.1968], ["C", "4c", 0.0892, 0.1974, 0.4228], ["C", "4c", 0.1089, 0.1181, 0.002], ["C", "4c", 0.1137, 0.3272, 0.509], ["C", "4c", 0.233, 0.0242, 0.0216], ["O", "4c", 0.1817, 0.8178, 0.7978], ["O", "4c", 0.1871, 0.1558, 0.773], ["O", "4c", 0.1937, 0.9446, 0.6268], ["Cl", "4c", 0.0581, 0.4677, 0.1794]], "relaxed_in": "r²SCAN+rVV10", "starting_structure": "a measured one from the Crystallography Open Database"}, "values": {"band_gap_eV": 4.63, "gap_type": "indirect, but nearly direct", "valence_top_at": "Γ", "conduction_bottom_at": "zone-boundary point k = (1, 0, 0)", "least_direct_gap_eV": 4.65, "least_direct_gap_at": "zone-boundary point k = (1, 0, 0)", "band_gap_with_spin_orbit_eV": 4.62}, "ground_state": {"method": "r²SCAN+rVV10", "program": "dft", "energy_above_hull_meV_per_atom": 167, "band_gap_eV": 3.33, "magnetic_order": "none"}, "notes_on_the_results": {"notes": ["The gap with spin–orbit coupling is HSE06's, less the 0.01 eV that the coupling takes from the gap in r²SCAN on this structure.", "The remaining notes are on the crystal's structure and ground state.", "Its volume ends 10% smaller than in the measured structure from which it began. The calculation leaves out thermal and zero-point expansion."]}, "run_times": {"this_property": ["HSE06 single point with band energies (68 atoms, 15 k-points, bands at 5 k-points): 1.7 min on 16 vCPUs (Intel Xeon).", "r²SCAN single point, 2 runs (68 atoms): 24 s (24 k-points) and 38 s (72 k-points) on 16 vCPUs (Intel Xeon).", "r²SCAN single point with band energies, 2 runs (68 atoms, 24 k-points): 23 s (bands at 10 k-points) and 43 s (bands at 50 k-points) on 16 vCPUs (Intel Xeon).", "r²SCAN+SOC single point with band energies (68 atoms, 24 k-points, with a search for the band edges over many further k-points): 3.5 min on 16 vCPUs (Intel Xeon).", "Together these used 2.0 vCPU-hours.", "Of these, the runs added for a study of the band edges with spin–orbit coupling (methods run: r²SCAN, r²SCAN+SOC) used 91 vCPU-minutes.", "A calculation may also rest on runs that weren't added for it."]}}